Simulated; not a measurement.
{"formula": "La4Ir2Te", "space_group": "R-3m", "property": "one free layer's structure and bands, and the energy to peel it off the crystal", "method": {"name": "r²SCAN+rVV10", "program": "dft", "known_error": "In our tests its exfoliation energies lay within the wide scatter of measurements for three crystals and 35% under the one measurement for a fourth, and of gapless layers only graphene has been compared, whose work function it put 0.3 eV too low."}, "notes": ["Those differ slightly, which adds to the error of any difference between the runs, and can by itself fail a check.", "The layer's values leave out spin–orbit coupling.", "The layer was relaxed with about 14 Å of vacuum between its images, keeping its symmetry, and wasn't tested for distortions or unstable vibrations. Its cell is converged to about 0.3% by its stress, with any steps made between relaxations in fixed cells.", "The space group and the ground state are the bulk crystal's, as are the sizes of the errors in the later notes, though their warnings about the method hold for the layer too."], "caution": "Some of these results are doubtful; see the notes after them.", "structure": {"free_layer": {"layer_group_in_its_standard_setting": "p-3m1", "cell": {"a": 4.263, "b": 4.263, "gamma": 120.0}, "columns": ["element", "x", "y", "height_Å"], "atoms": [["La", 0.0, 0.0, -5.252], ["La", 0.3333, 0.6667, -2.212], ["La", 0.6667, 0.3333, 2.212], ["La", 0.0, 0.0, 5.252], ["Ir", 0.6667, 0.3333, -3.875], ["Ir", 0.3333, 0.6667, 3.875], ["Te", 0.0, 0.0, 0.0]], "relaxed_in": "r²SCAN+rVV10"}, "bulk_crystal": {"cell": {"a": 4.263, "c": 41.786}, "sites": [["La", "6c", 0, 0, 0.1259], ["La", "6c", 0, 0, 0.2804], ["Ir", "6c", 0, 0, 0.4255], ["Te", "3a", 0, 0, 0]], "relaxed_in": "r²SCAN+rVV10", "starting_structure": "a calculated one from the Alexandria database"}}, "values": {"exfoliation_energy_meV_per_Å2": 48.6, "exfoliation_energy_meV_per_atom": 109, "exfoliation_energy_from_a_better_stacking_meV_per_Å2": 50.4, "layer_band_gap_eV": 0.0, "layer_states_at_fermi_level_per_eV_per_atom": 0.48, "layer_work_function_eV": 2.59, "layer_magnetic_order": "none", "layer_thickness_between_outermost_nuclei_Å": 10.5, "layer_strain_when_freed_percent": 0.0, "layer_spacing_in_the_crystal_Å": 13.93, "shortest_contact_between_layers_Å": 4.21}, "ground_state": {"method": "r²SCAN+rVV10", "program": "dft", "energy_above_hull_meV_per_atom": 25, "magnetic_order": "none"}, "notes_on_the_results": {"notes": ["By an estimate from runs of rigid layers, the crystal would gain 1.8 meV/Å² by sliding its layers to another stacking.", "The shortest contact between the crystal's layers is La–La, which may be partly a chemical bond, unlike those in the van der Waals crystals of our tests."]}, "run_times": {"this_property": ["r²SCAN+rVV10 single point, 6 runs (7 atoms, 845 k-points): 17 to 35 s each on 16 vCPUs (AMD EPYC), summing to 2.2 min.", "r²SCAN+rVV10 single point, 2 runs (7 atoms, 169 k-points, cell with vacuum): 18 to 26 s each on 4 vCPUs (AMD EPYC).", "r²SCAN+rVV10 single point, 2 runs (7 atoms, 169 k-points, spin-polarised, cell with vacuum): 24 to 28 s each on 16 vCPUs (AMD EPYC).", "r²SCAN+rVV10 relaxation in a fixed cell, 2 runs (7 atoms, 169 k-points, cell with vacuum, 4 steps): 32 to 35 s each on 16 vCPUs (AMD EPYC).", "r²SCAN+rVV10 single point with band energies (7 atoms, 169 k-points, bands at 100 k-points, cell with vacuum): 17 s on 16 vCPUs (AMD EPYC).", "Together these used 74 vCPU-minutes."]}}